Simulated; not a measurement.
{"formula": "K3Sb4O10(BO3)", "space_group": "P-1", "property": "spin–orbit splittings at the band edges", "method": {"name": "r²SCAN with spin–orbit coupling", "program": "dft", "known_error": "In our tests on 11 semiconductors with no atom heavier than tellurium, r²SCAN's split-off energies were typically 5% under the measured ones (in Carrier and Wei, arXiv:cond-mat/0403409), while its gaps are usually too narrow, and its spin splittings have had only one test against measurement (Sakano et al., arXiv:1205.3005)."}, "notes": ["The bands, and so the gap, were made self-consistent with spin–orbit coupling, with no atom moved.", "The crystal has an inversion, which with time reversal keeps every level twofold, so no band's spins are split.", "Coordinates of k are in the reciprocal axes of the conventional cell.", "The remaining notes are on the crystal's structure and ground state.", "The gap in r²SCAN is typically 20 to 30% too narrow, by our tests."], "structure": {"cell": {"a": 7.147, "b": 7.25, "c": 13.294, "alpha": 82.13, "beta": 79.99, "gamma": 62.93}, "sites": [["K", "2i", 0.1164, 0.0831, 0.0596], ["K", "2i", 0.2875, 0.2899, 0.8056], ["K", "2i", 0.3063, 0.2807, 0.5305], ["Sb", "2i", 0.1648, 0.7075, 0.2911], ["Sb", "2i", 0.1703, 0.2042, 0.2934], ["Sb", "2i", 0.3159, 0.8105, 0.7134], ["Sb", "2i", 0.4222, 0.4314, 0.1051], ["B", "2i", 0.1591, 0.7699, 0.5232], ["O", "2i", 0.0512, 0.1503, 0.4356], ["O", "2i", 0.0655, 0.4922, 0.3319], ["O", "2i", 0.0997, 0.7138, 0.7601], ["O", "2i", 0.1348, 0.1043, 0.6923], ["O", "2i", 0.1626, 0.6909, 0.14], ["O", "2i", 0.228, 0.6799, 0.4311], ["O", "2i", 0.2635, 0.2711, 0.15], ["O", "2i", 0.2712, 0.9164, 0.2534], ["O", "2i", 0.3224, 0.7493, 0.5729], ["O", "2i", 0.321, 0.8282, 0.8631], ["O", "2i", 0.4119, 0.4111, 0.9608], ["O", "2i", 0.4491, 0.1151, 0.34], ["O", "2i", 0.4651, 0.4846, 0.2492]], "relaxed_in": "r²SCAN", "starting_structure": "a measured one from the Crystallography Open Database"}, "values": {"r²SCAN_gap_without_the_coupling_eV": 2.88, "r²SCAN_gap_with_the_coupling_eV": 2.89, "valence_top_at": "near k = (0.4, 0.18, 0.56)", "conduction_bottom_at": "Γ", "valence_spin_splitting_meV": 0, "valence_spin_splitting_coefficient_α_eV_Å": 0, "conduction_spin_splitting_meV": 0, "conduction_spin_splitting_coefficient_α_eV_Å": 0}, "ground_state": {"method": "r²SCAN", "program": "dft", "energy_above_hull_meV_per_atom": 0, "magnetic_order": "none"}, "notes_on_the_results": {"notes": ["Without the coupling, neither edge is a threefold level that lies clear of the other bands, so no split-off energy is given."]}, "run_times": {"this_property": ["r²SCAN+SOC single point with band energies (42 atoms, 18 k-points, with a search for the band edges over many further k-points): 51 s on 16 vCPUs (AMD EPYC)."]}}